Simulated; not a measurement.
{"series": "Binding of L, with a charge of −4, to give Ce(IV) with 1 × L, at a net charge of 0", "what_changes": "the ligand L", "about": "These values are gathered from the members' own records, and the series may have further members that aren't given here. A pair of members is compared in the methods that have both. The methods disagree on it if two put it in opposite orders, each by more than any stated margin, and it's otherwise too close to tell if one is within that margin. Signs are counted likewise. A percentage is null where the mean size is within the margin. Agreement between methods doesn't show that they're right.", "quantities": [{"quantity": "log₁₀ K of binding, with 12 outer waters", "methods_and_checks": ["Single points in def2-TZVPD and SMD water, with any CCSD(T) in a local approximation (DLPNO) and near its basis limit, on B3LYP-D4's structures and vibrations of the lowest forms that a learned potential proposed, at 25 °C. Any CCSD(T) has ωB97M-V's outer waters. All methods share their arrangements, which scatter by about 6 kJ/mol a solute, so small differences between members may be chance. Against 553 binding constants that were measured, or follow from measured constants, ωB97M-V's values with 12 outer waters were 2.5 powers of ten off on average (50% of their mean size), with a mean error of +1.8. The other methods' average misses were: PBE0-D3(BJ) 3.3, r²SCAN-D4 2.9, CCSD(T) 2.5 (on 131). Between like-charged cases that differ only in the ion or the ligand, the 2741 changes were off by 67% of their measured mean size, and 92% of the 1754 of a power of ten or more had the right sign. Within one oxidation state, the 2708 changes were off by 67% of their measured mean size, and 92% of the 1736 of a power of ten or more had the right sign. The check of ωB97M-V, whose marks were 2 powers of ten, 50% and 85%, was missed."], "members": [{"member": "1-hydroxyethane-1,1-diphosphonate, as C₂H₄O₇P₂⁴⁻", "note": "[Ce(H₂O)₉]⁴⁺ + C₂H₄O₇P₂⁴⁻ ⇌ [Ce(C₂H₅O₇P₂)(OH)(H₂O)₄] + 4 H₂O.", "ωB97M-V": 29.3, "PBE0-D3(BJ)": 35.9, "r²SCAN-D4": 32.3}, {"member": "ethylenediaminetetraacetate, as C₁₀H₁₂N₂O₈⁴⁻", "note": "[Ce(H₂O)₉]⁴⁺ + C₁₀H₁₂N₂O₈⁴⁻ ⇌ [Ce(C₁₀H₁₂N₂O₈)(H₂O)₂] + 7 H₂O.", "ωB97M-V": 46.0, "PBE0-D3(BJ)": 54.0, "r²SCAN-D4": 50.9}], "agreement": {"margin": 0.5, "all methods": {"on_each_member's_sign": {"agree": 2, "disagree": 0}, "on_each_pair's_order": {"agree": 1, "disagree": 0}}, "PBE0-D3(BJ) against ωB97M-V": {"on_each_member's_sign": {"agree": 2, "disagree": 0}, "on_each_pair's_order": {"agree": 1, "disagree": 0}, "mean_difference": 7.3, "mean_absolute_difference_as_percent_of_the_mean_size": 19.4, "mean_absolute_difference_in_changes_between_members_as_percent_of_their_mean_size": 8.4}, "r²SCAN-D4 against ωB97M-V": {"on_each_member's_sign": {"agree": 2, "disagree": 0}, "on_each_pair's_order": {"agree": 1, "disagree": 0}, "mean_difference": 3.95, "mean_absolute_difference_as_percent_of_the_mean_size": 10.5, "mean_absolute_difference_in_changes_between_members_as_percent_of_their_mean_size": 11.4}}}, {"quantity": "log₁₀ K of binding, with no outer waters", "methods_and_checks": ["Single points in def2-TZVPD and SMD water, with any CCSD(T) in a local approximation (DLPNO) and near its basis limit, on B3LYP-D4's structures and vibrations of the lowest forms that a learned potential proposed, at 25 °C. Each species' form was chosen by ωB97M-V, allowing for outer waters, and so needn't be its lowest without them, or in another method. Against 553 binding constants that were measured, or follow from measured constants, ωB97M-V's values with no outer waters were 9.3 powers of ten off on average (185% of their mean size), with a mean error of +9.3. The other methods' average misses were: PBE0-D3(BJ) 10.0, r²SCAN-D4 10.1, LC-ωPBE-D3(BJ) 10.4, CCSD(T) 9.1 (on 188). Between like-charged cases that differ only in the ion or the ligand, the 2741 changes were off by 121% of their measured mean size, and 93% of the 1754 of a power of ten or more had the right sign. Within one oxidation state, the 2708 changes were off by 120% of their measured mean size, and 93% of the 1736 of a power of ten or more had the right sign. The check of ωB97M-V, whose marks were 2 powers of ten, 50% and 85%, was missed."], "members": [{"member": "1-hydroxyethane-1,1-diphosphonate, as C₂H₄O₇P₂⁴⁻", "note": "[Ce(H₂O)₉]⁴⁺ + C₂H₄O₇P₂⁴⁻ ⇌ [Ce(C₂H₅O₇P₂)(OH)(H₂O)₄] + 4 H₂O.", "ωB97M-V": 59.7, "PBE0-D3(BJ)": 63.9, "r²SCAN-D4": 61.3, "LC-ωPBE-D3(BJ)": 64.2}, {"member": "ethylenediaminetetraacetate, as C₁₀H₁₂N₂O₈⁴⁻", "note": "[Ce(H₂O)₉]⁴⁺ + C₁₀H₁₂N₂O₈⁴⁻ ⇌ [Ce(C₁₀H₁₂N₂O₈)(H₂O)₂] + 7 H₂O.", "ωB97M-V": 72.7, "PBE0-D3(BJ)": 76.7, "r²SCAN-D4": 73.8, "LC-ωPBE-D3(BJ)": 78.7}], "agreement": {"margin": 0.5, "all methods": {"on_each_member's_sign": {"agree": 2, "disagree": 0}, "on_each_pair's_order": {"agree": 1, "disagree": 0}}, "PBE0-D3(BJ) against ωB97M-V": {"on_each_member's_sign": {"agree": 2, "disagree": 0}, "on_each_pair's_order": {"agree": 1, "disagree": 0}, "mean_difference": 4.1, "mean_absolute_difference_as_percent_of_the_mean_size": 6.2, "mean_absolute_difference_in_changes_between_members_as_percent_of_their_mean_size": 1.5}, "r²SCAN-D4 against ωB97M-V": {"on_each_member's_sign": {"agree": 2, "disagree": 0}, "on_each_pair's_order": {"agree": 1, "disagree": 0}, "mean_difference": 1.35, "mean_absolute_difference_as_percent_of_the_mean_size": 2.0, "mean_absolute_difference_in_changes_between_members_as_percent_of_their_mean_size": 3.8}, "LC-ωPBE-D3(BJ) against ωB97M-V": {"on_each_member's_sign": {"agree": 2, "disagree": 0}, "on_each_pair's_order": {"agree": 1, "disagree": 0}, "mean_difference": 5.25, "mean_absolute_difference_as_percent_of_the_mean_size": 7.9, "mean_absolute_difference_in_changes_between_members_as_percent_of_their_mean_size": 11.5}}}, {"quantity": "the product's shortest bond from the centre to that ligand, in Å", "methods_and_checks": ["B3LYP-D4 in C-PCM water, with no outer waters. Each species' form was chosen by ωB97M-V, allowing for outer waters, and so needn't be its lowest without them, or in another method."], "members": [{"member": "1-hydroxyethane-1,1-diphosphonate, as C₂H₄O₇P₂⁴⁻", "note": "In [Ce(C₂H₅O₇P₂)(OH)(H₂O)₄].", "B3LYP-D4": 2.318}, {"member": "ethylenediaminetetraacetate, as C₁₀H₁₂N₂O₈⁴⁻", "note": "In [Ce(C₁₀H₁₂N₂O₈)(H₂O)₂].", "B3LYP-D4": 2.263}]}]}